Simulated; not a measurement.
{"title": "NF₃ breaking the last Si–O back bond of (*O)SiF₃, on α-cristobalite SiO₂(101) with 4.9 F per nm² (after 2 HF)", "sort": "cleavage of the last back bond", "process": "chemical etching, by neutral molecules or atoms in a vacuum, with no ions, light or solvent", "equation": "(*O)SiF₃ + NF₃(g) → *ONF₂ + SiF₄(g)", "notation": "A star marks an atom that is bound to the rest of the solid, a dot a dangling bond, and (g) one molecule or atom in the gas.", "surface": "α-cristobalite SiO₂(101) with 4.9 F per nm². The surface had already been through (*O)₃SiF + HF(g) → (*O)₂SiF₂ + *OH. Then came (*O)₂SiF₂ + HF(g) → (*O)SiF₃ + *OH. Each earlier step gave the lowest such product that a search found, whatever its barrier.", "molecules": ["NF₃, nitrogen trifluoride"], "series": [{"series": "A molecule breaks one of a surface atom's bonds (the proton's relay: none; the surface: α-cristobalite SiO₂(101) with 4.9 F per nm²; the site: 1; the bond: to *O (a back bond); the atom's end groups: F₃; the atom's bonds to the solid: 1; the earlier steps: 2 × HF)", "what_changes": "the etchant", "here": "NF₃"}, {"series": "A molecule breaks one of a surface atom's bonds (the etchant: NF₃; the proton's relay: none; the atom's end groups: F₃; the atom's bonds to the solid: 1; the earlier steps: 2 × HF; the kind of bond: one to the solid)", "what_changes": "the surface and its site", "here": "α-cristobalite SiO₂(101) with 4.9 F per nm²; site 1; (*O)SiF₃; bond to *O (a back bond)"}, {"series": "A molecule breaks one of a surface atom's bonds (the etchant: NF₃; the proton's relay: none; the surface: α-cristobalite SiO₂(101) with 4.9 F per nm²; the site: 1; the atom's end groups at first: F; the kind of bond: one to the solid; the earlier steps' gas: HF)", "what_changes": "the number of earlier steps on that atom", "here": "2, (*O)SiF₃, bond to *O (a back bond)"}], "method": {"slab": "The slab was cut from the bulk crystal, with two sheets of tetrahedra. Its lowest layers are held at the bulk's places, and their cut bonds are capped with H. Its top was annealed with the learned potential PET-MAD-S 1.6, and r²SCAN+rVV10 then chose among several forms. For this record DFT relaxed all but the 40 held atoms of the slab's 108 (Si₃₂H₁₀O₅₆F₁₀), in a periodic cell of 12.86 by 12.86 Å at 99° (1.63 nm²) that is 25 Å high. The cell's sides and the held atoms' places were set beforehand, with our DFT code, another plane-wave PAW code.", "dft": "Plane-wave PAW DFT in VASP 6.6.1, with a cutoff of 500 eV, the Γ point alone, Gaussian smearing of 0.01 eV and a dipole correction. Each gas is one molecule in a box, at the same cutoff. The PAW datasets are VASP's F_GW_new, H_GW, N_GW_new, O_GW_new and Si, whose projectors are applied in real space on slabs. Structures were converged on r²SCAN+rVV10's own forces, to 0.03 eV/Å unless a doubt says otherwise, by our optimiser, in which a learned potential only chooses the next point. Each energy is then a single point from a fresh start, with its total moment held at a whole number. Where a closed shell on a slab had orbitals that polarise easily, or a narrow gap, a start with opposed moments was tried too, and a triplet if that won, if the gap was narrow or, in r²SCAN+rVV10, if one atom had filled and empty levels close together. A molecule with a small gap was tried at other total moments. Other methods began from r²SCAN+rVV10's moments, and on a slab kept an open shell's total. The lowest state is given, and that search can miss a lower one. The values in HSE06-D3(BJ), rev-vdW-DF2 and RPBE are such single points on r²SCAN+rVV10's structures, and not those methods' own minima or saddles. RPBE has no dispersion term, so can put a state that dispersion binds, as it does a large adsorbed molecule, far too high. Short launches in RPBE start each run, seed its spins, and print the charges of r²SCAN+rVV10's orbitals, which they then hold still. Their energies and forces, of which VASP can warn, aren't used. HSE06's exact exchange is on VASP's coarser grid (PRECFOCK = Fast), which by an estimate puts about 1% of such cases off by 0.02 to 0.05 eV, or over 10% of a small value.", "search": "Paths were searched with the potential PET-MAD (PET-MAD-S 1.6, learned from r²SCAN without spin), with D3(BJ) added. From 1 choice of reacting atoms it relaxed 97 poses with the bonds half made, tried to climb from 3 of them to saddles, and drove the bonds from 10 other starts, and found 6 paths, repeats included. 5 of the lowest paths were then tried in DFT. The record gives one that runs downhill from the gas if there is one, and otherwise the lowest, preferring those without side reactions. Each saddle has a negative curvature in DFT, and was followed down on both sides. A lower path, or another reaction altogether, may exist. Any barrier between the gas and the path's start wasn't searched for in DFT. Beside those counts, a second search from 21 new starts, with another learned potential, offered DFT two further paths. The path that is given came from it. Paths that begin after some other reaction were refused. That was so for 2 of the first search's tries, so another reaction may come first. The lowest product was also sought by a second search, from new starts.", "clusters": "A value “on a cluster” is the slab's in HSE06-D3(BJ), plus the named method's less HSE06-D3(BJ)'s on H3F6NOSi2, which is cut from each structure around the reacting atoms, with H on its 3 cut bonds. A gas is its own cluster. Those runs are PySCF's, all-electron and scalar-relativistic (X2C), with density fitting and no counterpoise correction. The functionals are in x2c-TZVPPall with added diffuse functions, and the VV10 and rVV10 terms are evaluated on densities that were converged without them. CCSD(T) is on restricted Hartree–Fock orbitals in x2c-TZVPPall, with a frozen core, and without the empty natural orbitals that MP2 and HSE06 hardly fill. MP2 adds those orbitals and the step to x2c-QZVPPall with diffuse functions, without extrapolating. Whatever the cluster leaves out, such as most of a molecule's binding by dispersion, stays the hybrid's. As a test of the cut, the change from r²SCAN+rVV10 to HSE06-D3(BJ) in the reaction energy differs by 0.06 eV between cluster and slab, or 25% of that value. In six steps of deposition, ωB97M-V's values on a cluster lay a mean 0.07 eV (6%) from its values on the whole slab in our DFT code, mostly binding more, and 0.19 eV (25%) for one adsorption.", "zero_point_terms": "They are harmonic, from the vibrations of 10 atoms at and around the reacting bonds, with all the others held. DFT's are from central differences of 0.03 Å, which soften the turning of an X–H, so that a free H₂'s or HF's reads up to about 200i cm⁻¹. "}, "known_errors": ["Where 17 saddles from the same search were set against experiments, mostly for small molecules on silicon and metals, r²SCAN+rVV10's energy from the gas was off by 0.38 eV on average (70% of their mean size), and too low in 16. Against seven measured activation energies of eliminations from silanes, halodisilanes and germanes in the gas, r²SCAN+rVV10 with zero-point terms was off by 0.18 eV on average (8%), and missed our mark on the changes between like reactions (0.28 eV off, or about 100% of their mean size). On those molecules ωB97M-V (7%) and CCSD(T) (5%) met our marks. The highest step of one atom's removal didn't predict the measured activation energies of eight whole etches of Si and SiO₂, and missed our mark. Three of those, all by halogens or their atoms, had a stage for which no path to a stable product was found, and the other five were off by 0.8 eV on average (about 80%). These checks, and any counts of repeated searches, are from calculations in our DFT code, another code. The quickest 26 of 28 steps that were searched afresh in both codes had the same sort of outcome, though in one a search found only a part of the path. Their r²SCAN+rVV10 barriers and other energies differed by a mean 0.018 eV (under 2%), and by at most 0.05 eV but for two reaction energies (0.13 and 0.28 eV), whose searches probably found different products. The other 2 weren't compared.", "In a random 44 steps with a whole barrier, a harder search from another seed moved that by a mean 0.04 eV (3%), and lowered no highest saddle by over 0.05 eV, but in two it found only a barrier 0.3 or 0.5 eV (5 or 48%) higher. Of eight with a partial or stray path, it lowered one by 1.05 eV (75% of those barriers' mean). Of 11 with no barrier, it gave a saddle in one. ", "Energies are electronic ones, extrapolated to no smearing, with no zero-point, thermal or entropy terms and no spin–orbit coupling. They hold for this slab and coverage, and the slab's size wasn't varied for this case.", "A surface that earlier steps prepared may not be in its lowest form. "], "doubts": ["In this step both of the molecule's halves form new bonds. A step in which one atom is taken and the rest escapes as a radical wasn't searched, and may be easier.", "Some of these results are doubtful; see the notes after them."], "reacting_bonds": {"mechanism_searched": "The reacting Si atom gains F, and the O atom from which it parts gains NF₂.", "site_and_mechanism": "directly", "bonds_to_form": ["Si81–F110", "O85–N109"], "bonds_to_break": ["F110–N109", "Si81–O85"]}, "outcome": "One saddle was found on the path.", "values": [{"quantity": "barrier", "definition": "The energy of the saddle less that of the path's start.", "eV": {"r²SCAN+rVV10": 1.85, "CCSD(T) on a cluster": null, "HSE06-D3(BJ)": 2.47, "rev-vdW-DF2": 1.79, "RPBE": 2.28, "ωB97M-V on a cluster": null}, "agreement": "The slab's 3 methods with dispersion span 0.68 eV, or 37% of r²SCAN+rVV10's value.", "zero_point_term_to_add_eV": {"r²SCAN+rVV10": -0.03}}, {"quantity": "saddle's energy from the gas", "definition": "The energy of the saddle less that of the reactants apart. It's negative where the saddle lies below the gas's level.", "eV": {"r²SCAN+rVV10": 1.62, "CCSD(T) on a cluster": null, "HSE06-D3(BJ)": 2.35, "rev-vdW-DF2": 1.65, "RPBE": 2.47, "ωB97M-V on a cluster": null}, "agreement": "The slab's 3 methods with dispersion agree on the sign, and span 0.73 eV, or 45% of r²SCAN+rVV10's value. RPBE, without dispersion, has the same sign as r²SCAN+rVV10.", "zero_point_term_to_add_eV": {"r²SCAN+rVV10": -0.01}}, {"quantity": "reverse barrier", "definition": "The energy of the saddle less that of the path's end.", "eV": {"r²SCAN+rVV10": 2.19, "CCSD(T) on a cluster": null, "HSE06-D3(BJ)": 2.75, "rev-vdW-DF2": 2.13, "RPBE": 2.62, "ωB97M-V on a cluster": null}, "agreement": "The slab's 3 methods with dispersion span 0.62 eV, or 28% of r²SCAN+rVV10's value.", "zero_point_term_to_add_eV": {"r²SCAN+rVV10": -0.04}}, {"quantity": "largest rise", "definition": "Each method's own largest rise from one state to a later one, between the reactants and the products, among the states that it calculated. In r²SCAN+rVV10 it's from the path's start to the saddle.", "eV": {"r²SCAN+rVV10": 1.85, "CCSD(T) on a cluster": null, "HSE06-D3(BJ)": 2.47, "rev-vdW-DF2": 1.79, "RPBE": 2.47, "ωB97M-V on a cluster": null}, "agreement": "The slab's 3 methods with dispersion span 0.68 eV, or 37% of r²SCAN+rVV10's value.", "zero_point_term_to_add_eV": {"r²SCAN+rVV10": -0.03}}, {"quantity": "adsorption energy", "definition": "The energy of the path's start less that of the reactants apart. It's negative where the gas binds, before it reacts. Only places near the reacting sites were searched.", "eV": {"r²SCAN+rVV10": -0.23, "CCSD(T) on a cluster": -0.12, "HSE06-D3(BJ)": -0.12, "rev-vdW-DF2": -0.15, "RPBE": 0.19, "ωB97M-V on a cluster": -0.12}, "agreement": "The slab's 3 methods with dispersion agree on the sign, and span 0.11 eV, or 48% of r²SCAN+rVV10's value. RPBE, without dispersion, has the opposite sign to r²SCAN+rVV10.", "zero_point_term_to_add_eV": {"r²SCAN+rVV10": 0.02}}, {"quantity": "reaction energy", "definition": "The energy of the products apart less that of the reactants apart. It's negative where the step releases energy. The surface after was relaxed from this path's end, and may not be in its lowest form.", "eV": {"r²SCAN+rVV10": -0.24, "CCSD(T) on a cluster": -0.24, "HSE06-D3(BJ)": -0.17, "rev-vdW-DF2": -0.26, "RPBE": -0.37, "ωB97M-V on a cluster": -0.18}, "agreement": "The slab's 3 methods with dispersion agree on the sign, and span 0.09 eV, or 38% of r²SCAN+rVV10's value. RPBE, without dispersion, has the same sign as r²SCAN+rVV10.", "zero_point_term_to_add_eV": {"r²SCAN+rVV10": 0.0}}, {"quantity": "reaction energy to the lowest product found", "definition": "The same equation's energy, to the lowest product of a separate search over sites and conformers, which a learned potential proposed and DFT relaxed. No path to that product was calculated. This case's series take this value. Its route or site: directly. In it O85 is bonded to N109 and Si61; N109 is bonded to O85, F112 and F111.", "eV": {"r²SCAN+rVV10": -0.33, "HSE06-D3(BJ)": -0.23, "rev-vdW-DF2": -0.37, "RPBE": -0.43}, "agreement": "The slab's 3 methods with dispersion agree on the sign, and span 0.14 eV, or 42% of r²SCAN+rVV10's value. RPBE, without dispersion, has the same sign as r²SCAN+rVV10."}, {"quantity": "reaction energy before anything leaves", "definition": "The energy of the path's end less that of the reactants apart.", "eV": {"r²SCAN+rVV10": -0.56, "CCSD(T) on a cluster": -0.49, "HSE06-D3(BJ)": -0.4, "rev-vdW-DF2": -0.48, "RPBE": -0.15, "ωB97M-V on a cluster": -0.45}, "agreement": "The slab's 3 methods with dispersion agree on the sign, and span 0.16 eV, or 29% of r²SCAN+rVV10's value. RPBE, without dispersion, has the same sign as r²SCAN+rVV10.", "zero_point_term_to_add_eV": {"r²SCAN+rVV10": 0.02}}, {"quantity": "desorption energy of what leaves", "definition": "The energy of the products apart less that of the path's end. It includes the surface's relaxation afterwards, and no barrier to it was searched for.", "eV": {"r²SCAN+rVV10": 0.33, "CCSD(T) on a cluster": 0.25, "HSE06-D3(BJ)": 0.24, "rev-vdW-DF2": 0.22, "RPBE": -0.22, "ωB97M-V on a cluster": 0.26}, "agreement": "The slab's 3 methods with dispersion agree on the sign, and span 0.11 eV, or 33% of r²SCAN+rVV10's value. RPBE, without dispersion, has the opposite sign to r²SCAN+rVV10.", "zero_point_term_to_add_eV": {"r²SCAN+rVV10": -0.03}}], "rate_constants": {"about": "log₁₀ of rates in s⁻¹ over one saddle at one site, by harmonic transition-state theory. Each takes its method's energies, and r²SCAN+rVV10's quantum vibrations of the atoms that the zero-point terms cover, with those under 50 cm⁻¹ raised to that. The spread is that of the methods with dispersion. It isn't the whole error, since tunnelling, other paths, anharmonic motion and the other atoms' entropy are left out. None is given where a barrier is too low for the theory, or from a molecule that the method binds by under 3kT. They haven't been checked against measurements, and aren't rates of growth or etching.", "tables": [{"of": "From the gas over the saddle. It's for a free site and an ideal gas at 1 Torr, and holds while adsorbed molecules mostly desorb again. None is given where they would mostly fill the site.", "rates": [{"celsius": 25, "log10_per_second": {"r²SCAN+rVV10": -26.8, "HSE06-D3(BJ)": -39.1, "rev-vdW-DF2": -27.2, "RPBE": -41.1}, "spread_in_decades": 12.3}, {"celsius": 250, "log10_per_second": {"r²SCAN+rVV10": -14.7, "HSE06-D3(BJ)": -21.7, "rev-vdW-DF2": -15.0, "RPBE": -22.9}, "spread_in_decades": 7.0}, {"celsius": 600, "log10_per_second": {"r²SCAN+rVV10": -8.1, "HSE06-D3(BJ)": -12.3, "rev-vdW-DF2": -8.3, "RPBE": -13.0}, "spread_in_decades": 4.2}]}, {"of": "From the path's start over the saddle. The molecule can desorb instead, so this doesn't rank gases by how readily they react.", "rates": [{"celsius": 25, "log10_per_second": {"r²SCAN+rVV10": -19.6, "HSE06-D3(BJ)": -30.0, "rev-vdW-DF2": -18.6, "RPBE": null}, "spread_in_decades": 11.4}, {"celsius": 250, "log10_per_second": {"r²SCAN+rVV10": -6.3, "HSE06-D3(BJ)": null, "rev-vdW-DF2": null, "RPBE": null}}]}, {"of": "Backwards from the path's end over the saddle. The molecule can desorb instead, so this doesn't rank gases by how readily they react.", "rates": [{"celsius": 25, "log10_per_second": {"r²SCAN+rVV10": -24.6, "HSE06-D3(BJ)": -34.1, "rev-vdW-DF2": -23.6, "RPBE": null}, "spread_in_decades": 10.5}, {"celsius": 250, "log10_per_second": {"r²SCAN+rVV10": -8.9, "HSE06-D3(BJ)": -14.3, "rev-vdW-DF2": -8.3, "RPBE": null}, "spread_in_decades": 6.0}, {"celsius": 600, "log10_per_second": {"r²SCAN+rVV10": -0.5, "HSE06-D3(BJ)": null, "rev-vdW-DF2": null, "RPBE": null}}]}]}, "notes": ["CCSD(T) on a cluster gave no energy for the saddle. A closed shell or a doublet on the cluster can't stand for the slab's spin.", "ωB97M-V on a cluster gave no energy for the saddle. A closed shell or a doublet on the cluster can't stand for the slab's spin."], "states": {"about": "All of these are r²SCAN+rVV10's, unless a key names another method. An atom's number is its place in the cell, and a bonded neighbour is any atom within about 1.3 times the sum of the covalent radii, which at a saddle can be a mere contact. Energies count from the surface before the step, with any arriving gas far away. An imaginary wavenumber is from DFT's curvature along a direction that the optimiser's model gave, so its size is roughly a lower limit. An atom's moment is that within its Voronoi cell. A slab's gap and edges are those of the whole thin slab at its k-points, surface states and underside included, so they aren't the material's own. Where a molecule has no bound empty level, its LUMO is a state of its box. The dipole is the whole cell's, and is positive where its positive end is on top. Bader's charges are from VASP's smooth valence density, in basins that critic2 found, and in tests lay up to 0.23 e from those of our DFT code (about 6% of Si's, and 10% of H's). ", "in_order": [{"state": "the surface before the step", "is": "a minimum", "lengths_Å": {"Si81–O85": 1.6}, "bonded_neighbours_Å": {"Si81": "F107 1.56, F101 1.57, F105 1.57, O85 1.60", "O85": "Si81 1.60, Si61 1.62"}, "bader_charges_e": {"Si81": 3.28, "O85": -1.62}, "gap_eV": {"r²SCAN+rVV10": 6.9, "HSE06-D3(BJ)": 8.1}, "band_edges_from_the_vacuum_eV": {"r²SCAN+rVV10": {"highest_filled": -9.17, "lowest_empty": -2.26}, "HSE06-D3(BJ)": {"highest_filled": -10.12, "lowest_empty": -2.02}}, "dipole_e_Å": -0.98, "angles_deg": {"Si81–O85–Si61": 142}}, {"state": "the arriving gas", "is": "a molecule of NF₃", "lengths_Å": {"F110–N109": 1.38}, "bonded_neighbours_Å": {"N109": "F112 1.38, F111 1.38, F110 1.38", "F110": "N109 1.38"}, "bader_charges_e": {"N109": 0.9, "F110": -0.3}, "homo_lumo_gap_eV": {"r²SCAN+rVV10": 8.01, "HSE06-D3(BJ)": 9.67}}, {"state": "the path's start", "is": "a minimum", "energy_eV": -0.23, "lengths_Å": {"Si81–F110": 4.33, "O85–N109": 4.16, "F110–N109": 1.38, "Si81–O85": 1.6}, "bonded_neighbours_Å": {"Si81": "F107 1.56, F101 1.57, F105 1.57, O85 1.60", "O85": "Si81 1.60, Si61 1.62", "N109": "F111 1.38, F110 1.38, F112 1.39", "F110": "N109 1.38"}, "bader_charges_e": {"Si81": 3.28, "O85": -1.62, "N109": 0.9, "F110": -0.3, "sum over the atoms from the gas": 0.0}, "gap_eV": {"r²SCAN+rVV10": 6.9, "HSE06-D3(BJ)": 8.13}, "dipole_e_Å": -0.99}, {"state": "the saddle", "is": "a saddle", "energy_eV": 1.62, "lengths_Å": {"Si81–F110": 1.62, "O85–N109": 2.63, "F110–N109": 2.43, "Si81–O85": 1.86}, "angles_deg": {"N109–F110–Si81": 103, "O85–Si81–F110": 87, "F110–N109–O85": 57, "Si81–O85–N109": 90}, "bonded_neighbours_Å": {"Si81": "F101 1.60, F107 1.61, F110 1.62, F105 1.63, O85 1.86", "O85": "Si61 1.62, Si81 1.86", "N109": "F112 1.29, F111 1.30", "F110": "Si81 1.62"}, "bader_charges_e": {"Si81": 3.3, "O85": -1.36, "N109": 0.93, "F110": -0.82}, "moments_muB": {"cell": 0.0, "N109": -0.32, "O85": 0.29}, "gap_eV": {"r²SCAN+rVV10": 0.36, "HSE06-D3(BJ)": 1.08}, "dipole_e_Å": -1.08}, {"state": "the path's end", "is": "a minimum", "energy_eV": -0.56, "lengths_Å": {"Si81–F110": 1.56, "O85–N109": 1.38, "F110–N109": 4.05, "Si81–O85": 4.09}, "bonded_neighbours_Å": {"Si81": "F107 1.56, F110 1.56, F101 1.56, F105 1.58", "O85": "N109 1.38, Si61 1.68", "N109": "O85 1.38, F112 1.39, F111 1.42", "F110": "Si81 1.56"}, "bader_charges_e": {"Si81": 3.29, "O85": -0.95, "N109": 0.76, "F110": -0.82}, "gap_eV": {"r²SCAN+rVV10": 6.64, "HSE06-D3(BJ)": 7.86}, "dipole_e_Å": -1.0}, {"state": "the surface after the step", "is": "a minimum", "lengths_Å": {"O85–N109": 1.38}, "bonded_neighbours_Å": {"O85": "N109 1.38, Si61 1.67", "N109": "O85 1.38, F112 1.39, F111 1.42"}, "bader_charges_e": {"O85": -0.95, "N109": 0.76}, "gap_eV": {"r²SCAN+rVV10": 6.59, "HSE06-D3(BJ)": 7.81}, "band_edges_from_the_vacuum_eV": {"r²SCAN+rVV10": {"highest_filled": -8.86, "lowest_empty": -2.28}, "HSE06-D3(BJ)": {"highest_filled": -9.82, "lowest_empty": -2.01}}, "dipole_e_Å": -1.05}, {"state": "the leaving gas", "is": "a molecule of SiF₄", "lengths_Å": {"Si81–F110": 1.56}, "bonded_neighbours_Å": {"Si81": "F107 1.56, F105 1.56, F101 1.56, F110 1.56", "F110": "Si81 1.56"}, "bader_charges_e": {"Si81": 3.3, "F110": -0.82}, "homo_lumo_gap_eV": {"r²SCAN+rVV10": 10.5, "HSE06-D3(BJ)": 11.51}}]}, "structures": {"about": "Positions in Å of the reacting groups and the atoms that hold them, with the vacuum along +z. The minima and saddles are r²SCAN+rVV10's. The slab is periodic in its plane, so two bonded atoms may be printed a cell apart.", "the path's start": "Si61 7.55 13.97 11.77; Si81 6.77 12.49 14.32; O85 6.66 13.17 12.87; F101 8.21 11.89 14.54; F105 5.71 11.34 14.42; F107 6.49 13.53 15.44; N109 4.79 16.03 15.25; F110 3.76 15.25 15.76; F111 5.63 16.13 16.33; F112 4.20 17.29 15.23", "the saddle": "Si61 7.54 13.96 11.81; Si81 7.11 12.38 14.59; O85 6.71 13.18 12.97; F101 8.54 12.01 13.97; F105 5.76 11.51 14.33; F107 7.41 11.63 15.99; N109 4.88 14.65 14.15; F110 6.86 13.82 15.28; F111 5.11 15.70 14.88; F112 4.23 13.85 14.93", "the path's end": "Si61 7.55 14.07 11.76; Si81 5.80 10.50 15.74; O85 6.55 13.36 12.91; F101 7.22 10.95 15.28; F105 4.83 10.58 14.50; F107 5.85 9.04 16.25; N109 6.39 14.12 14.05; F110 5.26 11.43 16.86; F111 7.60 13.90 14.77; F112 5.50 13.35 14.79"}, "notes_on_the_results": {"doubts": ["The single point of the saddle, whose energy is the one used, lies 0.07 eV below the run that made its structure, so the two are probably in different electronic states."]}, "run_times": ["search for the lowest product with the learned potential PET-MAD and D3(BJ), 3 runs (106 to 112 atoms): 302 to 512 s each on 16 vCPUs (AMD EPYC, Intel Xeon).", "relaxations with the learned potential PET-MAD and D3(BJ) (108 atoms): 595 s on 8 vCPUs (AMD EPYC).", "search for the step's paths with the learned potential PET-MAD and D3(BJ) (112 atoms): 1,656 s on 16 vCPUs (Intel Xeon).", "starts for a second search with the learned potential PET-MAD and D3(BJ) (112 atoms): 630 s on 8 vCPUs (AMD EPYC).", "searches for saddles and their ends with a learned potential, and not DFT (112 atoms): 102 s on one shared H100.", "single points on a second search's paths with the learned potential PET-MAD and D3(BJ) (112 atoms): 164 s on 4 vCPUs (AMD EPYC).", "first guesses at the step's saddles with the learned potential PET-MAD and D3(BJ) (112 atoms): 289 s on 16 vCPUs (Intel Xeon).", "relaxations with a learned potential, and not DFT (107 atoms): 32 s on one shared H100.", "checks of the proposed structures with the learned potential PET-MAD and D3(BJ) (112 atoms): 46 s on 8 vCPUs (Intel Xeon).", "single points of a molecule or a capped cluster in HSE06-D3(BJ), ωB97M-V, r²SCAN+rVV10, in a triple-zeta basis, in PySCF, 6 runs (4 to 13 atoms): 16 to 128 s each on 8 vCPUs (AMD EPYC, Intel Xeon).", "CCSD(T) of a molecule or a capped cluster in a triple-zeta basis, with MP2 in a quadruple-zeta one, in PySCF, 4 runs (4 to 9 atoms): 25 to 74 s each on 8 vCPUs (AMD EPYC, Intel Xeon).", "CCSD(T) of a molecule or a capped cluster in a triple-zeta basis, with MP2 in a quadruple-zeta one, in PySCF, 2 runs (13 atoms): 1,069 to 1,076 s each on 16 vCPUs (AMD EPYC)."]}